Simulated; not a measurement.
{"formula": "LaIrPtSi2", "space_group": "P4/nmm", "property": "relaxed structure and formation energy", "method": {"name": "r²SCAN", "program": "dft", "known_error": "On alloys and other crystals with few anions or none in our tests, it missed measured formation enthalpies by 0.05 eV per atom and volumes by 1.5% on average. Its competing phases and elements may have used any of our builds. Put on one zero, their energies agreed within 0.13 meV per atom in nine of ten, but about one magnetic run in fifty ended in another state."}, "notes": ["A learned potential took the relaxation's first steps, and DFT finished it. No distortion of lower symmetry was looked for, except any that an order of spins or orbitals brings, so the crystal may be unstable against one.", "The values with spin–orbit coupling rest on a further run, with no atom moved. All the others leave it out.", "The hull is built from a list of measured and predicted phases of these elements, in the same method. Most of those were relaxed by a learned potential and then loosely by DFT, which in a few left the potential's cell as it was.", "In our tests the cohesive energies of 22 transition metals missed by 0.4 eV per atom on average, and a compound carries its elements' errors in proportion.", "The states at the Fermi level are averaged over about 0.1 eV.", "A label such as Si1 counts that element's sites, in the structure's order.", "The formation energy is relative to double hcp La, fcc Ir, fcc Pt and diamond Si.", "Our list of phases has no other structure of this formula, so none was compared."], "values": {"formation_energy_eV_per_atom": -1.188, "energy_above_hull_meV_per_atom": 0, "cohesive_energy_eV_per_atom": 6.4, "band_gap_eV": 0.0, "states_at_fermi_level_per_eV_per_atom": 0.31, "unenhanced_sommerfeld_coefficient_mJ_per_K2_per_mol_of_atoms": 0.73, "density_g_per_cm3": 10.83, "volume_Å3_per_atom": 17.85, "magnetic_order": "none", "formation_energy_with_spin_orbit_eV_per_atom": -1.179, "band_gap_with_spin_orbit_eV": 0.0, "states_at_fermi_level_with_spin_orbit_per_eV_per_atom": 0.3, "dimensions_of_bonding": 3, "is_polar": false, "nearest_neighbours_Å": {"Ir–Si": 2.45, "Pt–Si": 2.45, "La–Pt": 3.22}, "neighbours": {"La": "4 Pt at 3.22 Å, 8 Si (4 at 3.23 and 4 at 3.26 Å) and 4 Ir at 3.32 Å [1 more Si at 3.82 Å]", "Ir": "4 Si at 2.45 Å, 4 Ir at 2.98 Å and 4 La at 3.32 Å", "Pt": "5 Si (4 at 2.45 and 1 at 2.53 Å) and 4 La at 3.22 Å", "Si1": "4 Pt at 2.45 Å, 4 Si at 2.98 Å and 4 La at 3.23 Å", "Si2": "4 Ir at 2.45 Å, 1 Pt at 2.53 Å and 4 La at 3.26 Å [1 more La at 3.82 Å]"}, "shortest_distances_of_other_pairs_Å": {"Pt–Pt": 3.89}, "lowest_mixture_of_other_formulas": [{"formula": "LaIr2Si2", "space_group": "I4/mmm", "share_of_atoms": 0.5, "formation_energy_eV_per_atom": -1.125, "structure_is_from": "the Materials Project"}, {"formula": "LaPt2Si2", "space_group": "P4/nmm", "share_of_atoms": 0.5, "formation_energy_eV_per_atom": -1.189, "structure_is_from": "the Materials Project"}], "energy_above_that_mixture_meV_per_atom": -31}, "structure": {"origin_choice": 2, "cell": {"a": 4.216, "c": 10.042}, "sites": [["La", "2c", 0.25, 0.25, 0.2557], ["Ir", "2a", 0.75, 0.25, 0], ["Pt", "2c", 0.25, 0.25, 0.6243], ["Si", "2b", 0.75, 0.25, 0.5], ["Si", "2c", 0.25, 0.25, 0.8758]], "relaxed_in": "r²SCAN", "before_relaxation": {"source": "a guess, made by putting other elements into another crystal's structure, and relaxing or resizing it with learned potentials", "space_group": "P4/nmm", "origin_choice": 2, "cell": {"a": 4.213, "c": 10.079}, "sites": [["La", "2c", 0.25, 0.25, 0.2537], ["Ir", "2a", 0.75, 0.25, 0], ["Pt", "2c", 0.25, 0.25, 0.6244], ["Si", "2b", 0.75, 0.25, 0.5], ["Si", "2c", 0.25, 0.25, 0.8755]]}}, "notes_on_the_results": {"notes": ["The relaxed crystal is itself among the listed phases, one built by analogy with a form of LuIrPtSi₂.", "No lower state came from starting with parallel or opposed spins."]}, "run_times": {"relaxation_and_ground_state": ["The learned potential PET-MAD, first guess at the structure, which DFT may not use (10 atoms): 10 s on 4 vCPUs (Intel Xeon).", "r²SCAN single point, 8 runs (10 atoms): from 8 s (196 k-points, light settings) to 17 s (196 k-points, spin-polarised, light settings) on 4 vCPUs (AMD EPYC), summing to 1.7 min.", "r²SCAN single point, 4 runs (20 atoms, spin-polarised, light settings): from 10 s (98 k-points) to 20 s (108 k-points) on 16 vCPUs (AMD EPYC), summing to 55 s.", "r²SCAN relaxation (10 atoms, 256 k-points, 5 steps): 8 s on 16 vCPUs (AMD EPYC).", "r²SCAN single point with band energies (10 atoms, 256 k-points, bands at 126 k-points): 8 s on 16 vCPUs (AMD EPYC).", "r²SCAN single point with density of states (10 atoms, 147 k-points, 1,176-point k-mesh for the density of states): 14 s on 4 vCPUs (AMD EPYC).", "r²SCAN+SOC single point with density of states (10 atoms, 147 k-points, 1,176-point k-mesh for the density of states): 23 s on 16 vCPUs (AMD EPYC).", "Together these used 33 vCPU-minutes."]}}